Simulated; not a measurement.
{"formula": "NaLi2UCl6", "space_group": "R3", "property": "effective masses", "method": {"name": "r²SCAN+U without spin–orbit coupling or phonons, as the bare bands' conductivity masses, averaged over each edge's carriers at 300 K", "program": "The DFT code and BoltzTraP2 26.3.1"}, "notes": ["A carrier's mass is the harmonic mean over directions.", "The distance to the next band is the least at one k-point, among the states within 0.1 eV of the edge.", "A density-of-states mass is that of one band with both spins which would hold as many carriers.", "The moments are held in their order, which a real crystal may have lost at 300 K. Another order, even of nearly the same energy, can halve or double a heavy mass.", "Values are capped at 50 mₑ. A heavier mass is only rough, and the interpolation's noise can make it far too light.", "These masses can depend strongly on the U, and with the same U two codes differed by a quarter in one of our tests. Real carriers in such a crystal may hop as small polarons, which are left out.", "In reality an actinide's 5f bands are much changed by spin–orbit coupling and by correlation, which are left out, so the figures for any edge that is made of them are only a rough guide.", "Coordinates of k are in the reciprocal axes of the conventional cell.", "The remaining notes are on the crystal's structure and ground state.", "The ground state's moments on uranium are the spins alone, without the orbital moments that spin–orbit coupling brings. The real moments on uranium, and their order, may be quite different, or they may vanish.", "In our tests on UO₂, CeO₂ and CeF₃, the gap in r²SCAN+U was about 1 to 3 eV too narrow (against the measured gaps in Chen and Kaltsoyannis, J. Phys. Chem. C 126, 11426, 2022; Lukens et al., Chemical Science, 2023; and Itoh et al., Journal of Luminescence, 2009).", "With spin–orbit coupling a gap in r²SCAN+U is usually too narrow, so it needn't be nearer the real one than the gap without.", "r²SCAN+U can choose the wrong magnetic order, or give one to a crystal that really has none."], "caution": "Some of these results are doubtful; see the notes after them.", "values": {"electron_mass_mₑ": 50, "electron_masses_by_direction_mₑ": {"in the ab plane": "over 50", "along c": 42}, "electron_density_of_states_mass_mₑ": 19, "effective_density_of_conduction_states_at_300_K_per_cm3": 2.2e+21, "conduction_bottom_at": "near k = (0.17, 0, 0)", "distance_to_the_next_conduction_band_of_its_spin_eV": 0.0, "distance_to_the_conduction_bottom_of_the_other_spin_eV": 0.59, "hole_mass_mₑ": "over 50", "hole_masses_by_direction_mₑ": {"in the ab plane": "over 50", "along c": "over 50"}, "hole_density_of_states_mass_mₑ": 34, "effective_density_of_valence_states_at_300_K_per_cm3": 5e+21, "valence_top_at": "near k = (0.67, −0.33, 0.33)", "distance_to_the_next_valence_band_of_its_spin_eV": 0.0, "distance_to_the_valence_top_of_the_other_spin_eV": "over 3"}, "structure": {"cell": {"a": 6.747, "c": 18.225}, "sites": [["Na", "3a", 0, 0, 0], ["Li", "3a", 0, 0, 0.2044], ["Li", "3a", 0, 0, 0.7067], ["U", "3a", 0, 0, 0.5043], ["Cl", "9b", 0.0432, 0.3422, 0.7731], ["Cl", "9b", 0.047, 0.7052, 0.2729]], "relaxed_in": "r²SCAN+U (U = 1 eV on uranium)", "starting_structure": "a calculated one from the Alexandria database"}, "ground_state": {"method": "r²SCAN+U", "program": "dft", "energy_above_hull_meV_per_atom": 44, "magnetic_order": "ferromagnetic", "kind_of_order_is_decided_in_this_method": false}, "notes_on_the_results": {"notes": ["Electrons, whose edge lies at a point near k = (0.17, 0, 0): 54 mₑ in the ab plane and 42.4 along c, with a harmonic mean of 49.7. Their density-of-states mass, that of one band with both spins which would hold as many carriers as all their valleys do, is 19.5 mₑ. At the edge's own wavevector, the next band of its spin lies 0.08 eV higher. Among the states within 0.1 eV of the edge, that vertical distance falls to zero. The other spin's edge lies about 0.59 eV higher.", "Holes, whose edge lies at a point near k = (0.67, −0.33, 0.33): 170 mₑ in the ab plane and 220 along c, with a harmonic mean of 180. Their density-of-states mass, that of one band with both spins which would hold as many carriers as all their valleys do, is 34.2 mₑ. At the edge's own wavevector, the next band of its spin lies 0.02 eV lower. Among the states within 0.1 eV of the edge, that vertical distance falls to zero. The other spin's edge lies about 3.12 eV lower.", "HSE06 puts the conduction bottom at zone-boundary point k = (0, 0.5, 1), so the electrons' masses may differ from these.", "HSE06 puts the valence top at zone-boundary point k = (0, 0.5, 1), so the holes' masses may differ from these.", "The remaining notes are on the crystal's structure and ground state.", "The magnetic order is undecided, since the lowest states are too close to rank with confidence."], "on_the_method": {"known_error": "We have no test on magnets or on bands as narrow as its electrons' and holes', whose masses depend strongly on the functional and the U, and whose real carriers often hop as small polarons."}}, "run_times": {"this_property": ["r²SCAN+U single point with band energies, 5 runs (10 atoms, 196 k-points, spin-polarised): from 37 s (bands at 2 k-points) to 2.8 min (bands at 320 k-points) on 16 vCPUs (Intel Xeon), summing to 6.8 min.", "BoltzTraP2, band interpolation and Boltzmann transport (10 atoms, 9 bands, 118 irreducible k-points): 5 s on 4 vCPUs (Intel Xeon).", "Together these used 1.8 vCPU-hours."]}}